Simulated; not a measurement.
{"formula": "MgV2O6", "space_group": "C2/m", "property": "spin–orbit splittings at the band edges", "method": {"name": "r²SCAN with spin–orbit coupling", "program": "dft", "known_error": "In our tests on 11 semiconductors with no atom heavier than tellurium, r²SCAN's split-off energies were typically 5% under the measured ones (in Carrier and Wei, arXiv:cond-mat/0403409), while its gaps are usually too narrow, and its spin splittings have had only one test against measurement (Sakano et al., arXiv:1205.3005)."}, "notes": ["The bands, and so the gap, were made self-consistent with spin–orbit coupling, with no atom moved.", "The crystal has an inversion, which with time reversal keeps every level twofold, so no band's spins are split.", "Coordinates of k are in the reciprocal axes of the conventional cell.", "The remaining notes are on the crystal's structure and ground state.", "A real form can lie above another if it is made at high pressure or temperature. DFT can also misrank two forms, as r²SCAN puts rutile above anatase, and hcp Co above bcc.", "In our tests on thirteen oxides of pentavalent V, the gap in r²SCAN was from 13% narrower than the measured one to 30% wider, and more often wider."], "caution": "The crystal's structure or ground state is in some doubt; see the notes after the results.", "values": {"r²SCAN_gap_without_the_coupling_eV": 3.0, "r²SCAN_gap_with_the_coupling_eV": 3.0, "valence_top_at": "near k = (0.47, 0.35, 0.34)", "conduction_bottom_at": "near k = (0.6, 0.4, −0.58)", "valence_spin_splitting_meV": 0, "valence_spin_splitting_coefficient_α_eV_Å": 0, "conduction_spin_splitting_meV": 0, "conduction_spin_splitting_coefficient_α_eV_Å": 0}, "structure": {"cell": {"a": 9.326, "b": 3.44, "c": 6.784, "beta": 111.57}, "sites": [["Mg", "2a", 0, 0, 0], ["V", "4i", 0.1952, 0, 0.6596], ["O", "4i", 0.0417, 0, 0.7267], ["O", "4i", 0.3085, 0, 0.4364], ["O", "4i", 0.3489, 0, 0.8854]], "relaxed_in": "r²SCAN", "starting_structure": "a measured one from the Crystallography Open Database"}, "ground_state": {"method": "r²SCAN", "program": "dft", "energy_above_hull_meV_per_atom": 13, "magnetic_order": "none"}, "notes_on_the_results": {"notes": ["Without the coupling, neither edge is a threefold level that lies clear of the other bands, so no split-off energy is given.", "The remaining notes are on the crystal's structure and ground state.", "The crystal lies 13 meV per atom above another structure of this formula, one built by analogy with a form of NiV₂O₆, in space group C2/c."]}, "run_times": {"this_property": ["r²SCAN+SOC single point with band energies (9 atoms, 108 k-points, with a search for the band edges): 72 s on 16 vCPUs (AMD EPYC)."]}}